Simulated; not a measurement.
{"formula": "NaMgF3", "space_group": "Pnma", "property": "the elastic constants, and the bulk, shear and Young's moduli", "method": {"name": "small strains, starting from the crystal as relaxed in r²SCAN+D3", "program": "our DFT code", "run_in": "r²SCAN+D3", "as_run": ["Our DFT code strained the relaxed crystal, in r²SCAN+D3."], "in_general": "The cell is strained slightly along each independent direction, its atoms are relaxed, and the elastic constants are read from the stresses, in the ground state's own method and magnetic order. The moduli are Hill's means for a dense polycrystal at 0 K. They say how a perfect crystal gives at first, and nothing of when it yields or breaks. Our DFT code, VASP or ABINIT gives the forces and stresses, and our own scripts fit the constants to them. Outside our DFT code they also relax the atoms, and they correct VASP's stress for its cutoff."}, "notes": ["Our DFT code strained the relaxed crystal, in r²SCAN+D3."], "structure": {"cell": {"a": 5.462, "b": 7.584, "c": 5.289}, "sites": [["Na", "4c", 0.0537, 0.25, 0.4856], ["Mg", "4a", 0, 0, 0], ["F", "4c", 0.4686, 0.25, 0.5965], ["F", "8d", 0.203, 0.5504, 0.6998]], "relaxed_in": "r²SCAN+D3", "starting_structure": "a measured one from the Crystallography Open Database"}, "values": {"bulk_modulus_in_GPa": 81, "shear_modulus_in_GPa": 48, "Young's_modulus_in_GPa": 120}, "notes_on_the_results": {"notes": ["Elastic constants in GPa (atoms relaxed under strains of about 1%, x along a and y in the plane of a and b): C₁₁ = 155, C₁₂ = 45.7, C₁₃ = 58.4, C₂₂ = 153, C₂₃ = 41.4, C₃₃ = 131, C₄₄ = 42.4, C₅₅ = 52.0, C₆₆ = 49.9.", "A polycrystal, by Hill's mean: bulk modulus 80.8 GPa, shear modulus 48.0 GPa, Young's modulus 120 GPa, Poisson's ratio 0.25."]}, "run_times": {"this_calculation": ["Our DFT code, r²SCAN+D3 relaxation in a fixed cell for the elastic constants, 7 runs (20 atoms, 90 k-points): from 4 s (1 step) to 34 s (4 steps) on 16 vCPUs, summing to 2.7 min."]}}